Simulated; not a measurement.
{"formula": "CaBi2Se4", "space_group": "Cmcm", "property": "effective masses", "method": {"name": "r²SCAN+rVV10 without spin–orbit coupling or phonons, as the bare bands' conductivity masses, averaged over each edge's carriers at 300 K", "program": "The DFT code and BoltzTraP2 26.3.1", "known_error": "In our tests on two lead chalcogenides, of whose gaps spin–orbit coupling takes much, masses without it were about four times the measured ones or more."}, "notes": ["A carrier's mass is the harmonic mean over directions.", "The distance to the next band is the least at one k-point, among the states within 0.1 eV of the edge.", "Coordinates of k are in the reciprocal axes of the conventional cell.", "The remaining notes are on the crystal's structure and ground state.", "The ground state's two gaps alone don't show whether spin–orbit coupling has inverted the bands.", "Without spin–orbit coupling, the gap in r²SCAN+rVV10 of a compound of Pb, Bi or Po can be far wider than the real one, as it is in PbTe and Bi₂Te₃.", "With spin–orbit coupling a gap in r²SCAN+rVV10 is usually too narrow, unless the bands are inverted, so it needn't be nearer the real one than the gap without."], "caution": "Some of these results are doubtful; see the notes after them.", "values": {"electron_mass_mₑ": 0.22, "electron_masses_by_direction_mₑ": {"along a": 0.13, "along b": 0.23, "along c": 0.83}, "electron_density_of_states_mass_mₑ": 0.27, "effective_density_of_conduction_states_at_300_K_per_cm3": 3.5e+18, "conduction_bottom_at": "zone-boundary point k = (0, 1, 0)", "distance_to_the_next_conduction_band_eV": 0.08, "hole_mass_mₑ": 0.58, "hole_masses_by_direction_mₑ": {"along c": 0.27, "along b": 1.0, "along a": 1.9}, "hole_density_of_states_mass_mₑ": 1.1, "effective_density_of_valence_states_at_300_K_per_cm3": 3e+19, "valence_top_at": "Γ", "distance_to_the_next_valence_band_eV": 0.04}, "structure": {"cell": {"a": 4.1, "b": 13.604, "c": 14.118}, "sites": [["Ca", "4c", 0, 0.1145, 0.25], ["Bi", "8f", 0, 0.3654, 0.0734], ["Se", "4a", 0, 0, 0], ["Se", "4c", 0, 0.4649, 0.25], ["Se", "8f", 0, 0.2778, 0.6214]], "relaxed_in": "r²SCAN+rVV10", "starting_structure": "a calculated one from the Alexandria database"}, "ground_state": {"method": "r²SCAN+rVV10", "program": "dft", "energy_above_hull_meV_per_atom": 63, "magnetic_order": "none"}, "notes_on_the_results": {"notes": ["Spin–orbit coupling, which is left out, takes much of HSE06's gap, so the real masses may be far from these, and even several times lighter.", "Spin–orbit coupling may invert these bands, which would make these masses false.", "The remaining notes are on the crystal's structure and ground state.", "Another structure of this formula, one from Alexandria in space group R-3m, lies 44 meV per atom below the crystal."]}, "run_times": {"this_property": ["r²SCAN+rVV10 single point with band energies, 6 runs (14 atoms, 24 k-points): from 7 s (bands at 40 k-points) to 44 s (bands at 320 k-points) on 16 vCPUs, summing to 2.3 min.", "BoltzTraP2, band interpolation and Boltzmann transport (14 atoms, 5 bands, 735 irreducible k-points): 25 s on 4 vCPUs (AMD EPYC).", "Together these used 38 vCPU-minutes."]}}